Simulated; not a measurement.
{"formula": "In2Se3", "space_group": "P-3m1", "property": "spin–orbit splittings at the band edges", "method": {"name": "r²SCAN with spin–orbit coupling", "program": "dft", "known_error": "In our tests on 11 semiconductors with no atom heavier than tellurium, r²SCAN's split-off energies were typically 5% under the measured ones (in Carrier and Wei, arXiv:cond-mat/0403409), while its gaps are usually too narrow, and its spin splittings have had only one test against measurement (Sakano et al., arXiv:1205.3005)."}, "notes": ["The bands, and so the gap, were made self-consistent with spin–orbit coupling, with no atom moved.", "The crystal has an inversion, which with time reversal keeps every level twofold, so no band's spins are split.", "Coordinates of k are in the reciprocal axes of the conventional cell.", "The remaining notes are on the crystal's structure and ground state.", "A real form can lie above another if it is made at high pressure or temperature. DFT can also misrank two forms, as r²SCAN puts rutile above anatase, and hcp Co above bcc."], "caution": "The crystal's structure or ground state is in some doubt; see the notes after the results.", "values": {"r²SCAN_gap_without_the_coupling_eV": 0.3, "r²SCAN_gap_with_the_coupling_eV": 0.3, "valence_top_at": "near k = (0.13, 0.13, 0)", "conduction_bottom_at": "M", "valence_spin_splitting_meV": 0, "valence_spin_splitting_coefficient_α_eV_Å": 0, "conduction_spin_splitting_meV": 0, "conduction_spin_splitting_coefficient_α_eV_Å": 0}, "measured": ["Measured on In2Se3 (phase not stated): band gap 1.3 eV.", "Measured on In2Se3 (α): band gap 1.35 eV."], "structure": {"cell": {"a": 3.955, "c": 9.548}, "sites": [["In", "2d", "1/3", "2/3", 0.1947], ["Se", "1a", 0, 0, 0], ["Se", "2d", "1/3", "2/3", 0.6661]], "relaxed_in": "r²SCAN+rVV10", "starting_structure": "a calculated one from the Materials Project"}, "ground_state": {"method": "r²SCAN+rVV10", "program": "dft", "energy_above_hull_meV_per_atom": 20, "magnetic_order": "none"}, "notes_on_the_results": {"notes": ["Without the coupling, neither edge is a threefold level that lies clear of the other bands, so no split-off energy is given.", "The remaining notes are on the crystal's structure and ground state.", "The crystal lies 20 meV per atom above another structure of this formula, one built by analogy with a form of In₂S₃, in space group I4_1/amd.", "In r²SCAN+rVV10, a gap as narrow as this crystal's is often half the real one, or less."]}, "run_times": {"this_property": ["r²SCAN single point, 2 runs (5 atoms): 3 s (72 k-points) and 7 s (400 k-points) on 4 vCPUs (Intel Xeon).", "r²SCAN single point with band energies, 3 runs (5 atoms, 243 k-points): from 5 s (bands at 31 k-points) to 12 s (bands at 140 k-points) on 4 vCPUs (Intel Xeon), summing to 24 s.", "r²SCAN+SOC single point with band energies (5 atoms, 144 k-points, with a search for the band edges): 75 s on 16 vCPUs (Intel Xeon).", "Together these used 22 vCPU-minutes."]}}